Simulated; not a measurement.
{"formula": "V2O5", "space_group": "Pnma", "property": "point defect", "of": {"defect": "N on O's site", "site": ["O", "4c", 0.0711, 0.25, 0.5372]}, "method": {"name": "r²SCAN+rVV10 supercell at one k-point, searched from several starting structures in PBEsol, relaxed in VASP, given its energies by single points in our DFT code, corrected for its size, and set against HSE06's band edges", "program": "VASP 6.6.1 for the supercells' structures, with our DFT code for their energies, our DFT code for the band edges and the permittivity, and pydefect 0.10.1 for the correction", "known_error": "Twenty-four acceptors' levels were 0.26 eV from measured ones on average, and mostly too deep; formation energies were 0.5 eV off for Schottky and Frenkel pairs, nearly all in halides, and a like calculation of neutral oxygen vacancies was 0.8 eV off. All those tests but the oxygen vacancies' had VASP's energies for the supercells, and not our DFT code's. The cells weren't relaxed again in our DFT code, which would usually change the energies only slightly. A capture's relaxation and emission peak are more sensitive to that."}, "notes": ["No charge more positive than +3 was calculated, though it may reach one, so a level may be missing, and the formation energy too high. Only the nearest neighbours are listed, so longer bonds may be left out. In such a compound of V, HSE06's gap may be too wide as well as too narrow, and the levels' depths err with it. The edges' error also passes into the formation energies of charged states, and of those with a shallow or localised carrier.", "The remaining notes are on the crystal's structure and ground state.", "In our tests on thirteen oxides of pentavalent V, the gap in r²SCAN was from 13% narrower than the measured one to 30% wider, and more often wider."], "caution": "Some of these results are doubtful; see the notes after them.", "structure": {"cell": {"a": 9.897, "b": 3.555, "c": 9.849}, "sites": [["V", "4c", 0.0703, 0.25, 0.1064], ["V", "4c", 0.374, 0.25, 0.0168], ["O", "4c", 0.0711, 0.25, 0.5372], ["O", "4c", 0.2441, 0.25, 0.1437], ["O", "4c", 0.2882, 0.25, 0.8826], ["O", "4c", 0.4359, 0.25, 0.544], ["O", "4c", 0.4955, 0.25, 0.2523]], "relaxed_in": "r²SCAN+rVV10", "starting_structure": "a calculated one from the Materials Project"}, "values": {"host_band_gap_eV": 3.56, "stable_charges": null, "transition_levels": [{"charges": "+3/+2", "above_valence_band_eV": null, "below_conduction_band_eV": null}, {"charges": "+2/+1", "above_valence_band_eV": null, "below_conduction_band_eV": null}, {"charges": "+1/-1", "above_valence_band_eV": 2.44, "below_conduction_band_eV": 1.13}], "formation_energy_with_fermi_level_at_valence_band_top_eV": {"+3": null, "+2": -0.03, "+1": null, "0": 4.89, "-1": 7.04}, "formation_energy_with_fermi_level_in_mid_gap_eV": null, "growth_for_these_energies": {"chemical_potentials_from_elements_at_0_K_eV": {"N": -1.03, "O": -0.83}, "in_equilibrium_with": ["N₂ gas at 1000 K and 1 bar", "solid V₃O₇ from the Materials Project"]}, "unpaired_electrons": {"+3": null, "+2": 1, "+1": null, "-1": 0}, "capture_of_a_carrier": {"charge_before": -1, "captures": "hole", "zero_phonon_line_eV": 2.14, "relaxation_energy_eV": 0.78, "mean_phonon_energy_meV": 64, "huang_rhys_factor": 12.3, "classical_barrier_to_nonradiative_capture_eV": 0.59, "emission_peak_if_radiative_eV": 1.36, "emission_width_at_300_K_eV": 0.57}}, "ground_state": {"method": "r²SCAN+rVV10", "program": "our DFT code", "energy_above_hull_meV_per_atom": 26, "magnetic_order": "none"}, "notes_on_the_results": {"notes": ["Charges from +3 to −1 were calculated, in a supercell of 84 atoms whose images lie 9.8 Å apart. There, at one mean-value k-point, away from Γ, VASP relaxed 16 defect structures with PBEsol, and then, with r²SCAN+rVV10, the best at each charge that the defect held. A relaxation stops, often at its first step in the second functional, once it is predicted to gain under 4 meV more in the first or 8 meV in the second, and that gain is counted. One that runs out of steps may have up to 50 meV left. The size correction (after Kumagai and Oba) uses a static permittivity of 7 to 21 by axis. Of three sites it is on the one that is lowest at a charge of −1, by 0.19 and 0.48 eV in PBEsol. Its other charges were started only there, and on another site its levels may differ. Of the five sites that O has, only three were calculated.", "Aligned by the mean electrostatic potential, HSE06's valence-band top lies 0.63 eV below r²SCAN+rVV10's, and its conduction-band bottom 0.64 eV above r²SCAN+rVV10's, whose gap is 2.30 eV with the supercell's settings. Unless it is said below, a deep level stays put while those edges move, so its depth changes by that edge's shift.", "The formation energies and levels are from single points in our DFT code with r²SCAN+rVV10, at the same k-point, on the structures that VASP relaxed: the perfect cell's and the defect's at charges of +3, +2, +1, 0 and −1. The elements' energies are our DFT code's too, as the chemical potentials are. The structures, the spins, the orbitals that decide which states count and the relaxation that follows a capture are VASP's. So are r²SCAN's own gap and band edges above, and the energy by which the perfect crystal traps a carrier, which therefore compares only roughly with the energies here.", "The level (+1/−1) takes more than one electron at once (negative U), and there the charge 0 lies 0.29 eV higher.", "At a charge of −1, it has 3 V at 1.84 to 1.95 Å, where O had 3 V at 1.87 to 2.02 Å. At a charge of +1, it has 1 O at 1.36 Å and 3 V at 1.93 to 2.15 Å, where O had 3 V at 1.87 to 2.02 Å, and lies 0.3 Å off the site, and one O atom has moved 1.2 Å towards the defect's site. At a charge of +2, with one unpaired electron and 72% of the atoms' spin on one N and one O, it has 1 O at 1.29 Å and 2 V at 1.96 to 2.00 Å, where O had 3 V at 1.87 to 2.02 Å, and lies 0.5 Å off the site, and one O atom has moved 1.1 Å towards the defect's site. At a charge of +3, it has 1 O at 1.20 Å and 1 V at 2.04 Å, where O had 3 V at 1.87 to 2.02 Å, and lies 1.0 Å off the site, and one O atom has moved 1.2 Å off its site.", "By these energies the crystal can't form from O₂ at 1000 K and 1 bar (−1.10 eV for O), so the growth that needs the least of that gas is taken, whether or not it is the best.", "At a charge of −1 the defect can capture a hole from the valence-band top, which frees 2.14 eV. The atoms then move, by 2.3 amu^½ Å in mass-weighted distance, and give 0.78 eV to phonons, so the emission peaks at 1.36 eV. Of that relaxation, 0.24 eV is the correction for the cell's size, mostly for the ions' polarisation beyond it. The motion and its forces are only those within the cell. By the forces that set off that motion, the phonons' mean energy is 64 meV, and so the Huang–Rhys factor is 12. That makes the band 0.53 eV wide at half its height in the cold, and 0.57 eV at 300 K. The two states' parabolas cross 0.59 eV up, which is the classical barrier to capture without light. Any error in HSE06's gap passes into these energies. This capture is at the level (0/−1), 2.14 eV above the valence-band top and 1.42 eV below the conduction-band bottom. That isn't among the levels above, since the state at a charge of 0 misses being stable by 0.29 eV where it comes nearest. In that state, with one unpaired electron and 50% of the atoms' spin on one N, it has 3 V at 1.90 to 2.08 Å, where O had 3 V at 1.87 to 2.02 Å. Stiff modes rule the phonons' mean energy, so the Huang–Rhys factor is a lower bound. The hole is taken from its band's edge, though by this method it first traps itself in this crystal, by 0.51 eV, which would lower the zero-phonon line by as much. In our tests in GaN, this method's emission peaks were 0.15 to 0.9 eV too low.", "With the Fermi level near enough to the valence-band top its energy is below zero, so it would form until it had pushed the Fermi level back.", "With two or more holes, this defect may have a lower structure than the search found, since the atoms around it can then bond or move in more ways than were tried. So the values that this is likeliest to change aren't given, and the others are for the structures that were found.", "The remaining notes are on the crystal's structure and ground state.", "The crystal lies 26 meV per atom above another structure of this formula, one from our own calculations in space group P4/n."]}, "run_times": {"this_property": ["Our DFT code, r²SCAN single point (28 atoms, 32 k-points): 16 s on 4 vCPUs (AMD EPYC).", "Our DFT code, r²SCAN single point (28 atoms, 108 k-points): 9 s on 16 vCPUs (AMD EPYC).", "Our DFT code, r²SCAN single point with band energies, 3 runs (28 atoms, 32 k-points): from 8 s (bands at 30 k-points) to 13 s (bands at 67 k-points) on 16 vCPUs (AMD EPYC), summing to 29 s.", "Our DFT code, r²SCAN single point with band energies (28 atoms, 72 k-points, bands at 4 k-points): 19 s on 4 vCPUs (AMD EPYC).", "Our DFT code, HSE06 single point with band energies (28 atoms, 32 k-points, bands at 2 k-points): 3.0 min on 16 vCPUs (AMD EPYC).", "Our DFT code, r²SCAN DFPT Γ-point phonons, permittivity and Born charges with their ground state (28 atoms, 40 k-points, further k-points of its own for the field's response): 83 s on 16 vCPUs (AMD EPYC).", "pydefect, finite-size charge corrections, 18 runs: 2 to 3 s each on 4 vCPUs, summing to 40 s.", "Our DFT code, r²SCAN+rVV10 single point, 6 runs (84 atoms, 1 k-point): from 43 s to 2.1 min (spin-polarised) on 4 vCPUs (Intel Xeon), summing to 7.0 min.", "Our DFT code, r²SCAN+rVV10 single point with band energies (28 atoms, 72 k-points, bands at 4 k-points): 35 s on 4 vCPUs (Intel Xeon).", "Its runs, timed or not, include those on the perfect crystal, and any on an element, but not those behind its hull of competing phases."]}}